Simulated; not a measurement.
{"formula": "Pd5GaP", "space_group": "P4/mmm", "property": "shifts of the vibrations at Γ with pressure", "method": {"name": "harmonic modes at Γ, from force constants by perturbation theory in r²SCAN, in cells with 2% less and more volume, with the shape and atoms relaxed", "program": "The DFT code, with our own scripts for the modes and their slopes", "known_error": "In our only test on a metal, Sb, the slope was nearly twice the measured one, while in 14 insulators without moments, half of 62 measured slopes, all under 10 cm⁻¹ per GPa, were met within 0.4."}, "notes": ["A Grüneisen parameter is −d ln ν/d ln V, and a slope is that times the frequency over the bulk modulus, both at zero pressure and 0 K.", "In our tests, two codes' Grüneisen parameters differed by up to 0.15 for lines above 170 cm⁻¹, and mostly by up to 0.4 for those from 90 to 150, and none under 90 was compared. For a line near 90 cm⁻¹ that pressure softens fast, they were −5.9 and −4.4.", "In our tests on 20 non-magnetic metals in r²SCAN, 1.5 times the k-points along each axis changed the highest line's Grüneisen parameter by 3% or less in 18, and by 10 and 14% in the other two.", "The k-points can move a metal's low modes far: in our tests a denser mesh raised one by half in one metal, and made a large imaginary one real in another."], "caution": "Some of these results are doubtful; see the notes after them.", "values": {"highest_mode_slope_cm-1_per_GPa": 3.9, "highest_mode_gruneisen_parameter": 2.12, "least_gruneisen_parameter_of_modes_from_50_cm-1": 2.01, "modes": [{"frequency_cm-1": 77, "symmetry": "Eg", "allowed_in": "Raman", "gruneisen_parameter": 2.8, "slope_cm-1_per_GPa": 1.2, "kinetic_energy_and_motion": "Pd 100%"}, {"frequency_cm-1": 106, "symmetry": "Eu", "allowed_in": "infrared", "gruneisen_parameter": 3.6, "slope_cm-1_per_GPa": 2.1, "kinetic_energy_and_motion": "Ga 72%, Pd 26%"}, {"frequency_cm-1": 109, "symmetry": "B2u", "allowed_in": "neither Raman nor infrared", "gruneisen_parameter": 2.7, "slope_cm-1_per_GPa": 1.6, "kinetic_energy_and_motion": "Pd 100%"}, {"frequency_cm-1": 126, "symmetry": "A2u", "allowed_in": "infrared", "gruneisen_parameter": 3.6, "slope_cm-1_per_GPa": 2.5, "kinetic_energy_and_motion": "Ga 84%, Pd 16%"}, {"frequency_cm-1": 129, "symmetry": "Eu", "allowed_in": "infrared", "gruneisen_parameter": 3.1, "slope_cm-1_per_GPa": 2.2, "kinetic_energy_and_motion": "Pd 85%"}, {"frequency_cm-1": 157, "symmetry": "B1g", "allowed_in": "Raman", "gruneisen_parameter": 2.3, "slope_cm-1_per_GPa": 2.0, "kinetic_energy_and_motion": "Pd 100%"}, {"frequency_cm-1": 173, "symmetry": "A1g", "allowed_in": "Raman", "gruneisen_parameter": 2.31, "slope_cm-1_per_GPa": 2.2, "kinetic_energy_and_motion": "Pd 100%"}, {"frequency_cm-1": 194, "symmetry": "Eu", "allowed_in": "infrared", "gruneisen_parameter": 2.01, "slope_cm-1_per_GPa": 2.2, "kinetic_energy_and_motion": "Pd 76%, P 22%"}, {"frequency_cm-1": 200, "symmetry": "A2u", "allowed_in": "infrared", "gruneisen_parameter": 2.51, "slope_cm-1_per_GPa": 2.8, "kinetic_energy_and_motion": "Pd 96%"}, {"frequency_cm-1": 210, "symmetry": "Eg", "allowed_in": "Raman", "gruneisen_parameter": 2.29, "slope_cm-1_per_GPa": 2.7, "kinetic_energy_and_motion": "Pd 100%"}, {"frequency_cm-1": 296, "symmetry": "Eu", "allowed_in": "infrared", "gruneisen_parameter": 2.56, "slope_cm-1_per_GPa": 4.2, "kinetic_energy_and_motion": "P 71%, Pd 29%; stretches Pd–P"}, {"frequency_cm-1": 335, "symmetry": "A2u", "allowed_in": "infrared", "gruneisen_parameter": 2.12, "slope_cm-1_per_GPa": 3.9, "kinetic_energy_and_motion": "P 95%; stretches Pd–P"}], "bulk_modulus_GPa": 180, "percent_change_of_axes_for_1_percent_of_volume": {"a": 0.32, "c": 0.35}}, "structure": {"cell": {"a": 3.899, "c": 6.795}, "sites": [["Pd", "1a", 0, 0, 0], ["Pd", "4i", 0, 0.5, 0.291], ["Ga", "1c", 0.5, 0.5, 0], ["P", "1b", 0, 0, 0.5]], "relaxed_in": "r²SCAN", "starting_structure": "a calculated one from the Materials Project"}, "ground_state": {"method": "r²SCAN", "program": "dft", "energy_above_hull_meV_per_atom": 0, "magnetic_order": "none"}, "notes_on_the_results": {"notes": ["If it's really a metal, free electrons largely hide the infrared lines.", "Its harmonic spectrum, by frozen waves, has a mode of 20i cm⁻¹ at A, so the crystal may distort at 0 K, and all of this is for the undistorted structure."]}, "run_times": {"this_property": ["r²SCAN relaxation in a fixed cell, 5 runs (7 atoms, 810 k-points): from 6 s (1 step) to 9 s (3 steps) on 16 vCPUs (AMD EPYC), summing to 35 s.", "r²SCAN DFPT Γ-point phonons with their ground state, 3 runs (7 atoms, 810 k-points): 6.3 to 7.0 min each on 16 vCPUs (AMD EPYC), summing to 20 min.", "Together these used 5.4 vCPU-hours."]}}